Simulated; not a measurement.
{"formula": "Pu4C2Cl5", "space_group": "Immm", "property": "magnetic ground state among collinear orders", "method": {"name": "r²SCAN", "program": "dft", "known_error": "On compounds of Ce, Yb and the actinides in our tests, it told rightly whether a magnet has a net moment or is an antiferromagnet in 29 of 41, and gave moments to 30 of 43 that have no magnetic order."}, "notes": ["The moments are spins alone, and a site's is that within a sphere whose radius is about 0.4 of its atom's shortest bond.", "A label such as Pu1 counts that element's sites, in the structure's order.", "The values with spin–orbit coupling rest on a further run, with no atom moved and the spins started along c. All the others leave it out. A small change in an actinide's spin doesn't show that the coupling matters little.", "The polarisation is averaged over about 0.1 eV.", "A partly filled 5f shell has several states in r²SCAN, and a calculation can end in one that is up to 0.1 eV per atom above the lowest, with another gap and another ranking of the magnetic orders. In our tests, r²SCAN's volumes for metals with moments on plutonium ran from 6% too small to 10% too large.", "The moments on plutonium are the spins alone, without the orbital moment, which opposes the spin and is usually as large or larger. The real moments on plutonium, and their order, may be quite different, and in many such metals they vanish. With five 5f electrons plutonium's real moment is about 1 μB at most, and with six it is zero, so a larger spin here doesn't mean a larger real moment.", "DFT can miss strong correlation in the 5f bands of plutonium, so the real states at the Fermi level may be quite different.", "Without a U, r²SCAN can turn an insulating oxide or halide with moments into a metal.", "r²SCAN can give a metal moments that are too large, or that the real one lacks, and can choose the wrong order."], "caution": "Some of these results are doubtful; see the notes after them.", "values": {"magnetic_order": "ferrimagnetic", "kind_of_order_is_decided_in_this_method": true, "net_moment_μB_per_formula_unit": 10.9, "magnetisation_T": 0.51, "site_moments_μB": {"Pu1": [4.66, -4.72], "Pu2": 4.51, "C": -0.05}, "spin_polarisation_at_fermi_level_percent": 85, "with_spin_orbit": {"sizes_of_spin_moments_μB": {"Pu": {"from": 4.33, "to": 4.51}}, "net_spin_moment_μB_per_formula_unit": 10.51}, "without_it_on_the_same_k_points": {"sizes_of_spin_moments_μB": {"Pu": {"from": 4.51, "to": 4.72}}, "net_spin_moment_μB_per_formula_unit": 10.85}, "list_of_orders": [{"order": "spins opposed in none of the Pu1–Pu1 pairs at 3.22 Å, none at 3.75 Å, half of the Pu1–Pu2 pairs at 3.88 Å, none of the Pu1–Pu1 pairs at 5.90 Å and half of the Pu1–Pu2 pairs at 5.94 Å", "energy_meV_per_magnetic_atom": -3.7}, {"order": "spins opposed in none of the Pu1–Pu1 pairs at 3.22 Å, none at 3.75 Å, all of the Pu1–Pu2 pairs at 3.88 Å, all of the Pu1–Pu1 pairs at 5.90 Å and half of the Pu1–Pu2 pairs at 5.94 Å", "energy_meV_per_magnetic_atom": -3.3}, {"order": "parallel spins", "energy_meV_per_magnetic_atom": 0}, {"order": "the ground state's order (spins opposed in all of the Pu1–Pu1 pairs at 3.22 Å, none at 3.75 Å, half of the Pu1–Pu2 pairs at 3.88 Å, all of the Pu1–Pu1 pairs at 5.90 Å and half of the Pu1–Pu2 pairs at 5.94 Å)", "energy_meV_per_magnetic_atom": 6.6}, {"order": "spins opposed in none of the Pu1–Pu1 pairs at 3.22 Å, all at 3.75 Å, half of the Pu1–Pu2 pairs at 3.88 Å, all of the Pu1–Pu1 pairs at 5.90 Å and all of the Pu1–Pu2 pairs at 5.94 Å", "energy_meV_per_magnetic_atom": 37}]}, "structure": {"cell": {"a": 3.732, "b": 7.827, "c": 16.933}, "sites": [["Pu", "4g", 0, 0.2899, 0], ["Pu", "4i", 0, 0, 0.3231], ["C", "4i", 0, 0, 0.4584], ["Cl", "2b", 0, 0.5, 0.5], ["Cl", "8l", 0, 0.2237, 0.1665]], "relaxed_in": "r²SCAN", "starting_structure": "a calculated one from the Alexandria database"}, "ground_state": {"method": "r²SCAN", "program": "dft", "energy_above_hull_meV_per_atom": 0}, "notes_on_the_results": {"notes": ["By their coarse meshes of k-points, the list's energies can be several meV off.", "Spins are opposed in all of the Pu1–Pu1 pairs at 3.29 Å and in none at 3.73 Å. The pairs that Cl bridges at over 140° are Pu–Cl–Pu at 5.88 Å (180°), all opposed; and Pu–Cl–Pu at 5.92 Å (157°), half opposed.", "This is the lowest state found from 20 collinear starts. The list's distances and energies, per Pu, are from rougher runs with fewer k-points, on the structure relaxed from parallel spins. With the two compared states relaxed and with the full k-points, this state lies 19.9 meV per Pu below parallel spins. The order that is lowest in the list ends 5.3 meV per Pu above this one. The list leaves out further states, from +2.0 up.", "In its magnetic order, a distortion shifts atoms by up to 0.05 Å, which is averaged out in the structure that is given.", "Spin–orbit coupling takes the ground state's density of states at the Fermi level from 0.47 to 0.82 per eV per atom. So large a change may come from a sharp peak, and is then unreliable."]}}